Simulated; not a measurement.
{"formula": "LaCeY2N4", "space_group": "P2/m", "property": "magnetic ground state among collinear orders", "method": {"name": "r²SCAN", "program": "dft", "known_error": "On compounds of Ce, Yb and the actinides in our tests, it told rightly whether a magnet has a net moment or is an antiferromagnet in 29 of 41, and gave moments to 30 of 43 that have no magnetic order. Its competing phases and elements may have used any of our builds. Put on one zero, their energies agreed within 0.13 meV per atom in nine of ten, but about one magnetic run in fifty ended in another state."}, "notes": ["The moments are spins alone, and a site's is that within a sphere whose radius is about 0.4 of its atom's shortest bond.", "r²SCAN leaves the 4f electron of trivalent Ce at the Fermi level, which can make an insulator a metal. A partly filled 4f shell has several states in r²SCAN, and a calculation can end in one that is up to 0.1 eV per atom above the lowest.", "r²SCAN can give a metal moments that are too large, or that the real one lacks, and can choose the wrong order.", "The moment on Ce is the spin alone, without the orbital moment, which opposes the spin and is usually larger."], "caution": "Some of these results are doubtful; see the notes after them.", "structure": {"cell": {"a": 6.191, "b": 3.56, "c": 6.173, "beta": 109.31}, "sites": [["La", "1a", 0, 0, 0], ["Ce", "1f", 0, 0.5, 0.5], ["Y", "1e", 0.5, 0.5, 0], ["Y", "1g", 0.5, 0, 0.5], ["N", "2m", 0.2588, 0, 0.747], ["N", "2n", 0.2615, 0.5, 0.2614]], "relaxed_in": "r²SCAN", "starting_structure": "a calculated one from the Alexandria database"}, "values": {"magnetic_order": "antiferromagnetic", "kind_of_order_is_decided_in_this_method": false, "net_moment_μB_per_formula_unit": 0.0, "site_moments_μB": {"Ce": [0.57, -0.57]}, "list_of_orders": [{"order": "spins opposed in none of the Ce–Ce pairs at 3.56 Å, half at 6.17 Å and half at 6.19 Å", "energy_meV_per_magnetic_atom": -2.4}, {"order": "the ground state's order (spins opposed in none of the Ce–Ce pairs at 3.56 Å, all at 6.17 Å and all at 6.19 Å)", "energy_meV_per_magnetic_atom": -1.4}, {"order": "spins opposed in none of the Ce–Ce pairs at 3.56 Å, none at 6.17 Å and all at 6.19 Å", "energy_meV_per_magnetic_atom": -0.6}, {"order": "spins opposed in none of the Ce–Ce pairs at 3.56 Å, all at 6.17 Å and half at 6.19 Å", "energy_meV_per_magnetic_atom": -0.3}, {"order": "parallel spins", "energy_meV_per_magnetic_atom": 0}, {"order": "spins opposed in all of the Ce–Ce pairs at 3.56 Å, all at 6.17 Å and all at 6.19 Å", "energy_meV_per_magnetic_atom": 14.6}]}, "ground_state": {"method": "r²SCAN", "program": "dft", "energy_above_hull_meV_per_atom": 38}, "notes_on_the_results": {"notes": ["By their coarse meshes of k-points, the list's energies can be several meV off.", "The magnetic order is undecided, since the lowest states are too close to rank with confidence. One of them has a net moment of 0.7 μB per formula unit, and the values are for another. Spins are parallel out to 3.56 Å, and opposed in all of the Ce–Ce pairs at 6.17 Å and in all at 6.19 Å. The spins form alternating (1 0 −1) layers, 5.0 Å apart.", "This is the lowest state found from 14 collinear starts. The list's distances and energies, per Ce, are from rougher runs with fewer k-points, on the structure relaxed from parallel spins. With the full k-points, and relaxed only where that promised a gain, this state lies 2.7 meV per Ce below parallel spins. Relaxing this order promised next to no gain, so its structure is the one to which the parallel start relaxed. The order that is lowest in the list ends 0.3 meV per Ce above this one. The list leaves out further states, from −0.1 up."]}}